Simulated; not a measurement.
{"formula": "Lu2Ru1.25Ti0.75O7", "space_group": "Fd-3m", "property": "random alloy", "of": {"alloy": "Lu2(Ru1-xTix)2O7", "x": 0.375}, "method": {"name": "r²SCAN on a special quasirandom cell of 88 atoms, at 0 K and without the entropy of mixing; the gap is HSE06's without spin–orbit coupling, from that cell's highest filled level to its lowest empty one", "program": "The DFT code, and icet 4.0 for the arrangement", "known_error": "In our one test on a magnet of a 4d or 5d metal HSE06's gap was about 2 eV wider than the measured one, and in 44 magnetic insulators of 3d metals it missed by 0.7 eV on average."}, "notes": ["The gap is that of one small arrangement, whose outermost levels may lie on a few atoms, so it can differ in a larger cell.", "In our tests two codes' mixing energies differed by up to 1.3 meV per atom, which here would be 0.03 eV in the interaction parameter.", "Without a U, r²SCAN's gap in a compound with moments on an open d shell can be several times too narrow, or missing.", "HSE06 can hold up the moments of an open d shell, and open a false gap in a compound that is really a metal, or make a real gap far too wide.", "r²SCAN can choose the wrong magnetic order for an end member, or give one to a crystal that really has none.", "Spin–orbit coupling is left out, though it is strong on Ru, and can change or remove the moments, and with them the order and any gap.", "The distances are means over each shared site's 6 nearest atoms.", "The formation energy is relative to hcp Lu (ferromagnetic in r²SCAN, unlike the real metal; the moments lower that metal by about 25 meV per Lu atom), hcp Ru, ω-Ti (lower in r²SCAN than its usual form) and O₂ molecules."], "values": {"band_gap_eV": 1.87, "mixing_energy_meV_per_atom": 9.4, "interaction_parameter_eV_per_shared_site": 0.22, "formation_energy_eV_per_atom": -2.853, "net_spin_moment_μB_per_atom": 0.0, "mean_sizes_of_spin_moments_in_atomic_spheres_μB": {"Ru": 1.18}, "density_g_per_cm3": 8.21, "volume_Å3_per_atom": 11.48, "volume_above_vegards_law_percent": 0.1, "mean_nearest_neighbour_distances_Å": {"Ru–O": 1.99, "Ti–O": 1.96}}, "structure": {"origin_choice": 2, "cell": {"a": 10.034}, "sites": [["Lu", "16c", 0, 0, 0], [{"Ru": 0.625, "Ti": 0.375}, "16d", 0.5, 0.5, 0.5], ["O", "8a", 0.125, 0.125, 0.125], ["O", "48f", 0.4133, 0.125, 0.125]], "relaxed_in": "r²SCAN", "starting_structure": "one between the relaxed Lu2Ru2O7 and Lu2Ti2O7, both begun in the structure of Lu2Ru2O7, which is a calculated one from the Materials Project"}, "ground_state": {"method": "r²SCAN", "program": "dft", "energy_above_hull_meV_per_atom": 17}, "notes_on_the_results": {"notes": ["By a learned potential, Lu2Ti2O7 would distort in this structure and gain 4 meV per atom. Its energy and volume leave that out, while the alloy's cell was free to distort, so the mixing energy may be too low, and the departure from Vegard's law may be the distortion's.", "Among measured and predicted phases the hull is of Lu2Ru2O7 (Fd-3m) and Lu2Ti2O7 (P2_1), and lies 8 meV per atom below the end members in this structure, from which the mixing energy is taken.", "The cell's spins were started in the antiferromagnetic order that was found for Lu2Ru2O7. No other start was tried, so a lower state may exist, and a real alloy's spins may be disordered. The mixing energy is taken from each end member's own lowest state, which for Lu2Ti2O7 has no moments.", "The search for the arrangement kept half of the Ti atoms on the sites of each direction of spin, as a random alloy has them on average. The cell is partly ordered, since its pairs' correlations miss a random alloy's by up to 0.56, so its mixing energy may differ from a random alloy's.", "The structure is the supercell's average, in Lu2Ru2O7's symmetry, and the atoms lie up to 0.11 Å from its sites. A learned potential took the relaxation's first steps, and DFT finished it."]}, "run_times": {"this_property": ["r²SCAN single point, 4 runs (22 atoms): from 10 s (5×5×5 k-mesh, light settings) to 20 s (128 k-points, spin-polarised, light settings) on 4 vCPUs (AMD EPYC), summing to 62 s.", "r²SCAN single point, 11 runs (spin-polarised): from 8 s (22 atoms, 5×5×5 k-mesh, light settings) to 8.9 min (88 atoms, 45 k-points) on 16 vCPUs, summing to 13 min.", "r²SCAN relaxation, 4 runs (spin-polarised): from 13 s (22 atoms, 6×6×6 k-mesh, 5 steps) to 22 min (88 atoms, 3×3×3 k-mesh, 6 steps) on 16 vCPUs, summing to 25 min.", "r²SCAN single point with band energies, 5 runs (spin-polarised): from 51 s (44 atoms, 72 k-points, bands at 8 k-points) to 15 min (88 atoms, 45 k-points, bands at 63 k-points) on 16 vCPUs, summing to 42 min.", "The learned potential PET-MAD, first guess at the structure, which DFT may not use (22 atoms): 10 s on 4 vCPUs (AMD EPYC).", "r²SCAN single point, 2 runs (22 atoms): 14 s (4×4×4 k-mesh, spin-polarised) and 14 s (6×6×6 k-mesh) on 4 vCPUs (AMD EPYC).", "r²SCAN relaxation (22 atoms, 4×4×4 k-mesh, 5 steps): 14 s on 4 vCPUs (AMD EPYC).", "r²SCAN single point with band energies, 2 runs (22 atoms, 4×4×4 k-mesh): 10 s (bands at 5 k-points) and 14 s (bands at 20 k-points) on 4 vCPUs (AMD EPYC).", "The learned potential PET-OMat, relaxations of the shaken end members, with the choice of their supercell (88 atoms): 2.1 min on 4 vCPUs (AMD EPYC).", "icet and the learned potential PET-OMat, search for a special quasirandom structure, and its relaxation to start DFT from, 2 runs (88 atoms): 52 to 56 s each on 4 vCPUs (AMD EPYC).", "HSE06 single point with band energies (88 atoms, 8 k-points, bands at 1 k-point, spin-polarised): 10 min on 32 vCPUs (Intel Xeon).", "Together these used 27 vCPU-hours.", "Its runs, timed or not, include those on its pure end members."]}}